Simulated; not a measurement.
{"material": "amorphous SiO₂/largely crystalline HfO₂ with an oxide layer of Pm", "family": "dipole layers between amorphous silica and largely crystalline hafnia", "design": {"dopant": "Pm", "codopant": null, "share": 50}, "added_cations_1e14_per_cm2": {"Pm": 7.26}, "method": "Learned potentials made this structure. NEP89 quenched the two films, and PET-MAD relaxed them, and then, with every mass set to 25 u, melted the middle of the stack at 5000 K, held it at 3200 K for 4.5 ps, cooled it to 1400 K in 9 ps and then to 100 K, and relaxed it. r²SCAN in our DFT code at 500 eV (PAW, Γ point, dipole correction) then relaxed it for up to 12 steps, towards 0.12 eV/Å. Atoms tagged 0 stayed where the potentials put them, and those tagged 2 moved as one body. The undoped stacks' and crystalline oxides' values were calculated beforehand in our DFT code, with the same PAW files. A threshold shift is the vacuum step of a blank, which is the same stack with a layer of HfO₂, less this stack's. The learned potential is poor for open 4f shells, so it melted La in place of Pm, and only the DFT relaxation tells the two apart. There Pm is trivalent, with its 4f electrons held in the core, so their levels are left out of the gap.", "check_against_measurements": "This method missed its check: for six elements, differences between mean shifts were 0.32 V off, where 0.25 was allowed and predicting no change gives 0.44. That supports a large change's direction, and not its size. The other quantities are unchecked. No measured shift was compared for Pm.", "limits": "There is no silicon channel, gate metal or fixed charge, and the layer was put at the interface by hand. The potentials have no explicit long-range electrostatics. PET-MAD's energies favour large dipoles more than r²SCAN's do, so it probably exaggerates differences between layers. The slab's free faces can set its gap. The melt's height is fixed by an assumed volume for each oxide, which the added thickness mostly repeats.", "note": "This is one small glass. Its step scatters from glass to glass by 0.6 to 1.2 V, depending on the layer, so only the mean of many is a prediction. A state's shares are as our DFT code divides it among the atoms, and another division would give other shares.", "caution": "Some of these results are doubtful; see the notes after them.", "zero_of_the_shifts": "The blank only adds HfO₂ to HfO₂, which should shift nothing, yet its vacuum step lies 0.26 ± 0.05 V from that of the stack with no layer, for an unknown cause. So the zero of these shifts is unsure by about that much, and those from the blank were mostly more negative than the measured ones.", "threshold_shift_of_all_cells_V": {"mean": -0.532, "standard_error": 0.08, "cells": 127, "mean_from_the_stack_with_no_layer": -0.267}, "r2SCAN": {"vacuum_step_hafnia_less_silica_eV": -0.626, "slab_gap_eV": 4.208, "highest_filled_state_shares": {"Si": 0.0, "O": 0.95, "Hf": 0.04, "Pm": 0.0}, "lowest_empty_state_shares": {"Si": 0.05, "O": 0.56, "Hf": 0.05, "Pm": 0.34}, "threshold_shift_V": -1.0, "largest_force_left_eV_per_angstrom": 0.287, "dopants": {"Pm": {"effective_coordination_number": 5.25, "oxygen_bond_angstrom": 2.341, "share_of_its_oxygens_on_Si": 0.28, "share_of_its_oxygens_on_Hf": 0.62}}, "Si_O_Si_bridges": 46, "oxygens_on_one_Si": 5, "O_O_bonds": 0}, "structure_from_the_learned_potentials": {"cell_angstrom": [10.5, 10.5, 29.0], "elements": "Si Si O O Si O O Si O Si Si Si O O O O Si Si O O O O Si O O O O O Si O Si O O O O O Si O Si O Si O O O O O O O O O Si O Si Si Si Si O Si O O O O O Si Si O O O O O O Si O O O O O O Hf O O O O O Hf O O Hf O Hf O O Hf O O O Hf Hf O Hf Hf O O Hf O O O O Hf Hf O Hf Hf Hf O O O O Hf O O O O O O O Hf O Hf Hf O O Hf O O O O Hf Hf Hf O Hf O O O O O O O Pm Pm O O Pm Pm Pm O Pm Pm O Pm O O O", "tags": "10011110111001011101001010100101101010011100011111101000111000010011101011221221211222222111112112122221121222212121111222111111212221212121112211111111111111111111", "positions_angstrom": [[7.222, 4.454, 12.157], [10.06, 7.42, 6.176], [2.42, 7.739, 7.314], [3.738, 7.846, 9.548], [10.445, 1.224, 12.752], [0.343, 3.417, 9.2], [5.634, 4.782, 12.208], [6.4, 3.985, 6.722], [5.311, 9.825, 10.192], [2.692, 1.919, 11.737], [5.4, 0.193, 11.606], [7.18, 6.887, 5.869], [9.618, 8.591, 7.227], [1.605, 1.473, 12.956], [2.889, 2.609, 8.238], [0.765, 9.472, 9.8], [0.284, 3.55, 10.8], [7.216, 5.129, 9.357], [6.654, 5.325, 5.779], [10.345, 5.072, 11.216], [2.307, 5.9, 5.518], [6.117, 7.909, 5.139], [4.272, 4.364, 11.411], [0.992, 3.598, 6.712], [4.342, 3.835, 9.858], [8.722, 7.001, 5.31], [9.805, 7.742, 11.224], [6.251, 1.048, 8.286], [8.091, 9.01, 7.592], [1.791, 3.409, 11.348], [3.432, 8.661, 8.164], [2.13, 1.108, 10.392], [9.807, 1.266, 14.24], [0.709, 1.144, 8.159], [7.409, 4.021, 10.576], [4.889, 4.062, 7.291], [9.231, 6.258, 11.022], [2.571, 5.163, 7.992], [4.986, 8.916, 5.764], [1.563, 8.567, 12.254], [1.609, 0.201, 9.155], [9.973, 2.451, 11.726], [0.806, 8.001, 5.271], [0.138, 6.085, 6.936], [6.625, 2.439, 6.141], [5.169, 7.683, 11.866], [6.729, 1.001, 10.965], [8.127, 5.896, 12.21], [7.619, 3.749, 13.53], [8.502, 6.12, 9.58], [4.636, 6.922, 10.529], [2.778, 10.134, 8.157], [0.362, 9.009, 11.315], [1.266, 2.675, 8.047], [3.678, 4.028, 8.358], [6.469, 0.862, 6.661], [5.866, 6.102, 9.681], [5.467, 8.333, 13.332], [4.025, 0.904, 11.963], [7.447, 4.266, 7.921], [7.717, 10.283, 6.605], [4.834, 8.659, 7.37], [3.55, 8.438, 5.077], [6.608, 0.12, 9.558], [1.484, 5.181, 6.767], [7.299, 7.582, 7.355], [3.732, 3.199, 12.432], [7.781, 9.574, 9.101], [10.113, 10.286, 12.056], [5.354, 0.035, 5.736], [3.585, 5.82, 11.171], [2.321, 7.546, 5.699], [0.238, 9.336, 18.025], [7.922, 0.814, 20.187], [3.741, 4.35, 23.872], [6.186, 7.845, 23.92], [10.402, 0.858, 19.75], [6.506, 6.093, 22.108], [7.623, 0.845, 22.387], [2.635, 7.749, 20.213], [3.785, 6.09, 21.911], [2.733, 0.851, 20.203], [5.175, 7.852, 19.936], [9.04, 9.592, 21.911], [7.624, 4.344, 22.394], [8.994, 7.845, 23.868], [3.74, 0.846, 23.863], [2.375, 7.842, 22.389], [6.182, 0.84, 23.912], [1.38, 4.37, 18.648], [5.442, 2.573, 18.054], [6.046, 8.11, 16.522], [9.368, 9.556, 19.692], [3.688, 0.529, 16.039], [8.988, 0.847, 23.864], [4.273, 8.376, 14.461], [1.463, 7.782, 18.515], [10.288, 6.093, 23.496], [9.518, 7.89, 15.073], [2.375, 4.344, 22.394], [5.04, 9.591, 23.491], [6.505, 2.595, 22.105], [1.26, 9.594, 22.109], [6.69, 4.38, 18.435], [2.649, 4.386, 20.291], [6.185, 4.34, 23.923], [6.988, 0.966, 16.31], [9.034, 2.598, 21.911], [5.037, 6.091, 23.499], [2.372, 0.845, 22.392], [3.784, 2.601, 21.913], [9.312, 6.124, 19.777], [7.626, 7.842, 22.393], [4.063, 2.616, 19.779], [1.256, 6.092, 22.102], [6.917, 4.259, 16.328], [2.759, 2.848, 18.256], [7.998, 2.603, 18.276], [6.725, 0.886, 18.496], [8.992, 4.35, 23.869], [3.788, 9.59, 21.907], [1.255, 2.593, 22.102], [2.59, 7.945, 16.482], [2.941, 9.461, 18.291], [2.233, 6.139, 14.396], [7.91, 4.378, 20.172], [9.347, 2.592, 19.782], [7.919, 7.862, 20.211], [10.287, 9.592, 23.498], [4.068, 6.059, 19.8], [0.936, 7.841, 23.919], [0.931, 0.845, 23.921], [5.037, 2.593, 23.498], [2.791, 5.928, 18.191], [0.935, 4.341, 23.919], [5.408, 6.048, 18.141], [3.744, 7.844, 23.862], [4.128, 9.712, 19.886], [10.286, 2.594, 23.496], [6.629, 7.807, 18.513], [7.952, 6.167, 18.226], [4.195, 9.237, 16.544], [6.511, 9.592, 22.1], [9.034, 6.095, 21.911], [5.874, 9.91, 12.963], [0.271, 6.088, 18.224], [10.066, 4.48, 15.069], [6.798, 7.722, 14.012], [3.418, 3.911, 15.469], [4.002, 6.036, 15.982], [1.519, 0.871, 18.029], [10.452, 4.326, 20.086], [5.268, 0.936, 20.012], [1.323, 8.159, 14.44], [1.607, 4.109, 13.972], [8.847, 2.742, 15.91], [10.46, 7.84, 20.028], [8.26, 5.925, 14.82], [5.054, 2.359, 15.667], [0.085, 2.894, 17.908], [7.866, 9.381, 15.472], [7.972, 9.532, 18.141], [5.413, 9.756, 18.208], [5.206, 4.322, 19.949]]}, "structure_after_r2SCAN": {"cell_angstrom": [10.5, 10.5, 29.0], "elements": "Si Si O O Si O O Si O Si Si Si O O O O Si Si O O O O Si O O O O O Si O Si O O O O O Si O Si O Si O O O O O O O O O Si O Si Si Si Si O Si O O O O O Si Si O O O O O O Si O O O O O O Hf O O O O O Hf O O Hf O Hf O O Hf O O O Hf Hf O Hf Hf O O Hf O O O O Hf Hf O Hf Hf Hf O O O O Hf O O O O O O O Hf O Hf Hf O O Hf O O O O Hf Hf Hf O Hf O O O O O O O Pm Pm O O Pm Pm Pm O Pm Pm O Pm O O O", "tags": "10011110111001011101001010100101101010011100011111101000111000010011101011221221211222222111112112122221121222212121111222111111212221212121112211111111111111111111", "positions_angstrom": [[7.314, 4.283, 12.116], [10.06, 7.42, 6.176], [2.42, 7.739, 7.314], [3.776, 7.819, 9.522], [10.516, 1.198, 12.614], [0.344, 3.444, 9.158], [5.74, 4.713, 12.228], [6.4, 3.985, 6.722], [5.335, 9.884, 10.148], [2.729, 1.904, 11.698], [5.464, 0.292, 11.524], [7.18, 6.887, 5.869], [9.618, 8.591, 7.227], [1.642, 1.428, 12.895], [2.889, 2.609, 8.238], [0.638, 9.479, 9.655], [0.328, 3.531, 10.749], [7.25, 5.094, 9.342], [6.654, 5.325, 5.779], [10.462, 5.06, 11.18], [2.307, 5.9, 5.518], [6.117, 7.909, 5.139], [4.397, 4.35, 11.375], [0.992, 3.598, 6.712], [4.372, 3.836, 9.831], [8.722, 7.001, 5.31], [9.846, 7.668, 11.235], [6.251, 1.048, 8.286], [8.091, 9.01, 7.592], [1.835, 3.38, 11.289], [3.432, 8.661, 8.164], [2.13, 1.061, 10.375], [9.816, 1.243, 14.063], [0.709, 1.144, 8.159], [7.424, 3.953, 10.511], [4.889, 4.062, 7.291], [9.272, 6.179, 11.056], [2.571, 5.163, 7.992], [4.986, 8.916, 5.764], [1.731, 8.591, 11.901], [1.588, 0.184, 9.132], [10.012, 2.378, 11.577], [0.806, 8.001, 5.271], [0.138, 6.085, 6.936], [6.625, 2.439, 6.141], [5.548, 7.67, 11.599], [6.774, 1.098, 10.868], [8.248, 5.67, 12.258], [7.538, 3.232, 13.276], [8.522, 6.082, 9.62], [4.744, 6.906, 10.437], [2.778, 10.134, 8.157], [0.383, 8.949, 11.171], [1.266, 2.675, 8.047], [3.678, 4.028, 8.358], [6.469, 0.862, 6.661], [5.876, 6.02, 9.557], [5.922, 8.37, 13.013], [4.066, 0.907, 11.916], [7.447, 4.266, 7.921], [7.717, 10.283, 6.605], [4.834, 8.659, 7.37], [3.55, 8.438, 5.077], [6.655, 0.137, 9.53], [1.484, 5.181, 6.767], [7.299, 7.582, 7.355], [3.793, 3.186, 12.348], [7.815, 9.578, 9.1], [10.179, 10.207, 12.022], [5.354, 0.035, 5.736], [3.733, 5.834, 11.219], [2.321, 7.546, 5.699], [0.61, 9.98, 17.31], [8.275, 1.415, 19.422], [4.116, 4.954, 23.092], [6.562, 8.448, 23.14], [10.748, 1.456, 19.072], [6.881, 6.696, 21.328], [7.998, 1.448, 21.608], [3.007, 8.393, 19.436], [4.161, 6.693, 21.132], [3.068, 1.462, 19.455], [5.535, 8.437, 19.184], [9.415, 10.196, 21.131], [7.999, 4.947, 21.614], [9.369, 8.448, 23.089], [4.115, 1.449, 23.083], [2.75, 8.445, 21.61], [6.557, 1.444, 23.133], [1.705, 4.94, 17.9], [5.754, 3.179, 17.297], [6.502, 8.807, 15.799], [9.721, 10.158, 18.928], [4.276, 0.994, 15.1], [9.363, 1.45, 23.084], [4.654, 8.356, 14.024], [1.808, 8.396, 17.779], [10.663, 6.696, 22.717], [9.861, 8.47, 14.777], [2.75, 4.947, 21.614], [5.415, 10.194, 22.711], [6.88, 3.198, 21.326], [1.635, 10.197, 21.33], [6.987, 4.946, 17.67], [2.996, 4.979, 19.523], [6.56, 4.943, 23.143], [7.247, 1.485, 15.649], [9.409, 3.201, 21.132], [5.412, 6.695, 22.719], [2.747, 1.448, 21.612], [4.16, 3.204, 21.133], [9.656, 6.717, 18.981], [8.002, 8.446, 21.613], [4.398, 3.216, 18.997], [1.631, 6.696, 21.322], [7.222, 4.806, 15.595], [3.065, 3.422, 17.508], [8.303, 3.187, 17.527], [7.032, 1.466, 17.748], [9.367, 4.954, 23.089], [4.163, 10.194, 21.127], [1.63, 3.197, 21.322], [2.903, 8.546, 15.865], [3.299, 10.162, 17.516], [2.149, 6.606, 14.151], [8.254, 5.008, 19.371], [9.683, 3.184, 19.012], [8.283, 8.422, 19.418], [10.662, 10.196, 22.719], [4.431, 6.664, 19.044], [1.312, 8.444, 23.139], [1.306, 1.448, 23.141], [5.412, 3.197, 22.718], [3.1, 6.512, 17.489], [1.31, 4.944, 23.14], [5.739, 6.66, 17.355], [4.119, 8.447, 23.082], [4.468, 10.304, 19.123], [10.661, 3.197, 22.716], [6.985, 8.428, 17.753], [8.322, 6.752, 17.344], [4.59, 9.78, 15.833], [6.886, 10.195, 21.32], [9.409, 6.698, 21.131], [6.126, 10.012, 12.781], [0.602, 6.679, 17.435], [10.207, 4.805, 14.426], [7.356, 7.915, 13.537], [3.682, 4.408, 14.823], [4.118, 6.501, 15.398], [1.827, 1.474, 17.483], [10.791, 4.928, 19.332], [5.594, 1.54, 19.261], [1.477, 8.677, 14.099], [1.781, 4.619, 13.543], [8.984, 3.12, 15.254], [10.807, 8.421, 19.262], [8.714, 6.509, 14.798], [5.453, 2.954, 14.846], [0.402, 3.421, 17.194], [8.203, 9.982, 14.735], [8.342, 10.143, 17.401], [5.778, 10.306, 17.516], [5.544, 4.928, 19.186]]}, "notes_on_the_results": {"known_limit": "Where our DFT code holds a lanthanide's 4f shell in the core, it uses pslibrary's PAW files with an added f projector. That projector was set by agreement with VASP, so a repeat in VASP isn't wholly independent. "}, "run_times": ["melt and quench of 2 cells with the learned potential PET-MAD, 64 runs (164 atoms): 2,072 to 5,028 s each on 4 vCPUs (AMD EPYC, Intel Xeon).", "r²SCAN relaxation in our DFT code, 128 runs (164 atoms): 156 to 1,005 s each on 16 vCPUs (AMD EPYC, Intel Xeon).", "HSE06 single point in our DFT code, 4 runs (164 atoms): 430 to 716 s each on 16 vCPUs (AMD EPYC, Intel Xeon)."]}